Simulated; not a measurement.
{"property": "binding of a point defect to a dislocation", "host": "AlAs", "host_structure": "zinc-blende", "dislocation": "perfect 60° dislocation", "burgers_vector": "1/2⟨110⟩, 4.02 Å long", "line": "⟨110⟩", "glide_plane": "{111}", "core": "Al core", "form": "glide set, with a 5/7 ring and a single period (rings as seen along the line)", "defect": "Si in place of Al", "series": ["Substitutes for Al, and its vacancy, at the perfect 60° dislocation (Al core) in AlAs, by defect", "Si in place of Al at the dislocations of AlAs, by dislocation"], "definition": "The defect's energy in the perfect crystal less that at its best place found at the core, each over the same cell without it, so that a positive value means attraction. The defect is defined by the atoms added and removed, and may take any shape. The main value has the Fermi level at the middle of each method's own gap, and on each side the charge that HSE06 makes stable there, among those found. The cores' own bands keep their filling.", "cell": "A periodic cell of 576 atoms, 16.1 Å long along the line, has two straight dislocations of opposite sign. Each lies 20 Å from the nearest other, and the cell was strained to cancel its mean stress, except along the line. They were begun undissociated, and the cell is too small for widely split partials. The two cores are chemically unlike, and can carry opposite charges, which shifts each one's electrostatic potential. One dislocation takes the defect.", "method": "Plane-wave PAW DFT in our DFT code, at 0 K, with no vibrations or spin–orbit coupling. Every run has a cutoff of 330 eV (the middle of its fade, and below the program's default for many elements), with our DFT code's larger frozen core for As, and Gaussian smearing of 0.01 eV. r²SCAN relaxed the structures, at its own lattice. The values in HSE06 and a dielectric-dependent r²SCAN hybrid (12.1% exact exchange, which is 1/ε∞ in r²SCAN) are single points on those. Each supercell's energy follows our DFT code's search for lower electronic states, magnetic ones included. The reference is a perfect supercell of 576 atoms with the same length along the line. Forces are under 0.02 eV/Å, at the k-point (¼, ¼, ¼). Charged cells have Kumagai and Oba's correction, with r²SCAN's static permittivity (a mean of 10.3), and the two cells are aligned by the potential at the atoms farthest from the cores. A charge counts only where our own test finds its carriers bound to the defect, and not spread through the cell or along a core. A carrier that only a hybrid's own relaxation would trap is missed.", "search": "At the core the learned potential PET-MAD made 56 relaxations, from unlike sites and from random leaps. At each charge of the main search another learned potential relaxed 36 starts. DFT relaxed 20 structures: the lowest of those and some sites picked for their strain or bonding, and at other charges its own lowest and some with a bond opened. The perfect crystal was searched likewise, with 10 in DFT.", "known_errors": "This kind of calculation missed its small check against measurements. In Si, r²SCAN binds neutral O 44% and neutral B 90% more strongly than measured, and neutral Au 53% more weakly, though measurements average over sites. A weaker check of sites, mostly against images of nitride alloys, passed with 9 of 10: in eight cases in GaN, AlN and diamond (four from one experiment) r²SCAN puts the solute on the observed side of the core, as its size alone would, and in GaN it picks the dislocation that gathers more Al, but not the one that gathers more Mg. Binding energies in other hosts, and the charge levels, are unchecked. In 15 repeats, a cell with 1.8 times the atoms changed r²SCAN's binding by 0.025 eV (3%) on average, and by up to 0.08 eV (20%) for a charged dopant in GaAs. In 5, a longer line changed it by 0.016 eV (1%) on average. In 29 random cases, two searches from different seeds, one twice as wide and neither with exchanges of atoms, gave main values within 0.05 eV in 25. For a vacancy and an interstitial in SiC they differed by 0.6 and 0.7 eV (19 and 66%). In 6 cases the energy at some charge differed by over 0.1 eV, so the other charges and the levels are less sure. On 67 bindings in 14 semiconductors, r²SCAN in VASP differed by 0.024 eV (2%) on average, and at most by 0.18 eV (43%), for Cu in InP. That leaves out five in which VASP ended in another spin state, and those in which it gave no value. In 58 tests of r²SCAN, PBEsol and RPBE on small cells, these settings gave forces within 0.5% of those at 600 eV with the default cores.", "doubts": ["A charged defect's binding here includes the electrostatic potential of a charged line, which depends on the distance to the other core, and in a real crystal on its screening."], "charge": {"at_the_core": -1, "in_the_perfect_crystal": 1}, "binding_energy_eV": {"r²SCAN": 1.16, "HSE06": 0.94, "dielectric-dependent r²SCAN hybrid": 1.09}, "agreement": "All find attraction. They span 0.22 eV, or 21% of their mean size.", "by_charge": {"+1": {"r²SCAN at the core": "3 As + 1 Al at 2.37–2.46 Å, 0.0 μB", "r²SCAN in the perfect crystal": "4 As at 2.39–2.40 Å, 0.0 μB", "binding_eV": {"r²SCAN": 0.56, "HSE06": 0.52}}, "0": {"r²SCAN at the core": "2 As + 2 Al at 2.35–2.65 Å, 1.0 μB", "r²SCAN in the perfect crystal": "leaves electrons in a band"}, "−1": {"r²SCAN at the core": "2 As + 2 Al at 2.36–2.59 Å, 0.0 μB", "r²SCAN in the perfect crystal": "3 As + 3 Al at 2.40–2.96 Å, 0.0 μB, and metastable, as freeing carriers to a band gains 0.19 eV"}, "−2": {"r²SCAN at the core": "2 As + 2 Al at 2.36–2.58 Å, 1.0 μB, but not stable while the clean core is neutral, so the core itself may hold these carriers", "r²SCAN in the perfect crystal": "not calculated"}, "−3": {"r²SCAN at the core": "2 As + 2 Al at 2.36–2.58 Å, 0.0 μB, but not stable while the clean core is neutral, so the core itself may hold these carriers", "r²SCAN in the perfect crystal": "leaves electrons in a band"}}, "charge_levels": {"about": "Transitions between the charges that count, in eV above the perfect crystal's valence edge, so with no shallow, hydrogen-like ones. HSE06 has only the charges that r²SCAN makes stable, or nearly so, in or near its gap, at the core or in the crystal. The core's are given only within the window in which the clean core stays neutral, as judged by the clean array's bands and by opening or forming a bond to trap two carriers, with like trials of one.", "r²SCAN": {"crystal's_gap": 1.81, "in_the_perfect_crystal": "none found", "window": [0.4, 1.21], "at_the_core": {"0/−1": 0.81}, "binding_eV_with_the_Fermi_level_at_the_window's_ends": [0.56, 1.77]}, "HSE06": {"crystal's_gap": 2.09, "in_the_perfect_crystal": "none found", "window": [0.43, 1.48], "at_the_core": {"+1/0": 0.69, "0/−1": 0.98}, "binding_eV_with_the_Fermi_level_at_the_window's_ends": [0.52, 1.82]}}, "by_place": {"about": "r²SCAN's binding at each unlike place that it relaxed, with the charge +1 there and in the perfect crystal.", "columns": ["x from the core's middle (Å)", "y", "the clean site's volume (% over the crystal's)", "nearest atoms", "binding (eV)"], "rows": [[2.2, 0.8, 0.7, "3 As + 1 Al at 2.37–2.46 Å", 0.56], [0.0, 1.0, 18.6, "2 As + 2 Al at 2.35–2.74 Å", 0.44], [1.8, 4.0, -6.1, "4 As at 2.34–2.39 Å", 0.31], [-1.6, 4.0, -6.5, "4 As at 2.34–2.38 Å", 0.05], [-9.5, -9.4, 0.1, "4 As at 2.39–2.40 Å", 0.04, "between the dislocations"]]}, "structures_in_r²SCAN": {"about": "Of the main states. Atoms are given in Å from the guest, with z along the line, and at the core y normal to {111}. The crystal's nearest neighbours are 2.46 Å apart. A Löwdin charge depends on its basis, and suits only a comparison of the two places.", "clean_core": {"period_ang": 4.02, "in_8.03_ang_of_line": {"rings_of_3_4_5_or_7_atoms": {"5": 2, "7": 6}, "atoms_without_their_four_usual_neighbours": {"Al bonded to 1 Al and 2 As": 2, "Al bonded to 1 Al and 3 As": 2}}, "shortest_and_longest_bonds_ang": {"Al–As": [2.38, 2.64], "Al–Al": [2.53, 2.53]}, "least_and_greatest_bond_angle_deg": [92, 141]}, "at_the_core": {"ang_from_the_core's_middle": 1.0, "side": "the extra half-plane's (compressed)", "clean_site's_Voronoi_volume_percent_over_the_crystal's": 18.6, "clean_site's_neighbours": {"Al": 1, "As": 2}, "electron's_potential_energy_at_the_clean_site_over_the_far_atoms'_eV": -0.04, "nearest_atoms": "2 As + 2 Al at 2.36–2.59 Å", "ang_off_its_site": 0.89, "host_atoms_that_moved_over_0.3_bonds": 0, "Lowdin_charge_e": 0.0, "moment_added_to_the_cell_muB": 0.0, "charge_correction_eV": 0.07, "atoms": ["Si 0.00 0.00 0.00", "As -0.40 2.32 0.11", "As -1.94 -1.21 0.65", "Al 2.18 -0.22 1.29", "Al 0.02 -0.13 -2.59", "Al -3.22 -0.49 -1.41", "Al 1.90 3.01 -0.17", "Al 2.49 -0.36 -2.58", "As 3.41 -1.33 -0.54", "Al -1.48 3.01 -1.94", "Al -1.28 -3.63 0.95", "Al -1.52 3.01 2.14", "As 2.91 2.08 1.79", "As -1.96 -1.31 -3.33", "Al -3.17 -0.40 2.61", "As 2.96 2.05 -2.18", "As -0.34 2.04 -3.87"]}, "in_the_perfect_crystal": {"nearest_atoms": "4 As at 2.39–2.40 Å", "ang_off_its_site": 0.0, "host_atoms_that_moved_over_0.3_bonds": 0, "Lowdin_charge_e": 0.41, "moment_added_to_the_cell_muB": 0.0, "charge_correction_eV": 0.07, "atoms": ["Si 0.00 0.00 0.00", "As -2.26 -0.80 0.00", "As 0.00 2.39 0.00", "As 1.13 -0.80 1.96", "As 1.13 -0.80 -1.96", "Al -1.17 3.26 -2.03", "Al -3.47 0.02 -2.03", "Al -3.47 0.02 2.03", "Al 3.49 0.02 1.99", "Al -1.17 3.26 2.03", "Al 3.49 0.02 -1.99", "Al 1.15 -3.30 1.99", "Al 1.15 -3.30 -1.99", "Al -2.29 -3.30 0.00", "Al 2.35 3.26 0.00", "Al -0.03 0.02 -4.02", "Al -0.03 0.02 4.02"]}}, "run_times": ["r²SCAN relaxation of the host alone in the dipole's cell, with a search for lower electronic states, in our DFT code (576 atoms): 31 s on one H100.", "a search of a defect's sites and shapes, with the learned potential PET-MAD, 2 runs (576 atoms): 170 to 256 s each on 16 vCPUs (AMD EPYC, Intel Xeon).", "r²SCAN relaxation of the defect in the dipole's cell, with a search for lower electronic states, in our DFT code, 20 runs (576 atoms): 29 to 67 s each on one H100.", "relaxations with a learned potential, and not DFT, 9 runs (576 atoms): 5 to 12 s each on one shared H100.", "r²SCAN relaxation of the host after the guest has left, in the dipole's cell, with a search for lower electronic states, in our DFT code, 6 runs (576 atoms): 34 to 39 s each on one H100.", "HSE06 single point of the defect in the dipole's cell, with a search for lower electronic states, in our DFT code, 6 runs (576 atoms): 48 to 54 s each on one H100.", "HSE06 single point of the host alone in the dipole's cell, with a search for lower electronic states, in our DFT code (576 atoms): 49 s on one H100.", "r²SCAN relaxation of carriers that the clean core traps, in the dipole's cell, with a search for lower electronic states, in our DFT code, 6 runs (576 atoms): 59 to 169 s each on one H100.", "HSE06 single point of carriers that the clean core traps, in the dipole's cell, with a search for lower electronic states, in our DFT code, 3 runs (576 atoms): 52 to 53 s each on one H100.", "dielectric-dependent r²SCAN hybrid single point of the defect in the dipole's cell, with a search for lower electronic states, in our DFT code (576 atoms): 69 s on one H100.", "dielectric-dependent r²SCAN hybrid single point of the host alone in the dipole's cell, with a search for lower electronic states, in our DFT code (576 atoms): 70 s on one H100.", "r²SCAN relaxation of the host alone in the perfect supercell, with a search for lower electronic states, in our DFT code (576 atoms): 24 s on one H100.", "r²SCAN relaxation of the defect in the perfect supercell, with a search for lower electronic states, in our DFT code, 10 runs (576 atoms): 27 to 70 s each on one H100.", "HSE06 single point of the defect in the perfect supercell, with a search for lower electronic states, in our DFT code, 2 runs (576 atoms): 47 to 50 s each on one H100.", "HSE06 single point of the host alone in the perfect supercell, with a search for lower electronic states, in our DFT code (576 atoms): 50 s on one H100.", "dielectric-dependent r²SCAN hybrid single point of the defect in the perfect supercell, with a search for lower electronic states, in our DFT code (576 atoms): 68 s on one H100.", "dielectric-dependent r²SCAN hybrid single point of the host alone in the perfect supercell, with a search for lower electronic states, in our DFT code (576 atoms): 72 s on one H100."]}